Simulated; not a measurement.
{"formula": "LaPd5Au2", "space_group": "I4/mmm", "property": "optical response and colour of a metal", "method": {"name": "r²SCAN", "program": "dft", "known_error": "In our tests on 21 metals, its reflectance near 633 nm missed the measured one by 4 percentage points in the median, but by 19 to 28 in copper, TiN and AuAl₂, and in an earlier test by 38 in VN."}, "notes": ["The spectrum is that of independent particles, without local fields or spin–orbit coupling. The free electrons' damping isn't calculated, but taken as 0.1 eV. The transitions between bands are smeared by 0.1 eV, and their lifetimes, which would smooth peaks and dips, are left out.", "A reflectance is a flat surface's at normal incidence, and the colour is that of its mirror reflection in daylight. They and ε are means over polarisations. The film is free-standing and has that mean ε, and the sunlight is AM1.5G. The sphere is far smaller than the wavelength, and a value for a range is a mean over photon energy.", "r²SCAN puts the filled d bands of Au too high, so any transitions from them begin too low, in a true metal by some tenths of an eV. r²SCAN misplaces the f levels of La, so the transitions from or to them are unreliable.", "The lowest plasmon is taken as the first energy at which ε₁ rises through zero with an ε₂ under 2, or under 5 if that zero is sharp. The strongest peak of energy loss can lie far higher. Over 8 eV ε₁ often grazes zero, so the plasmon can be many eV wide, and another zero could have counted. Its energy hasn't been tested against measurement."], "structure": {"cell": {"a": 4.234, "c": 15.538}, "sites": [["La", "2a", 0, 0, 0], ["Pd", "2b", 0, 0, 0.5], ["Pd", "8g", 0, 0.5, 0.1309], ["Au", "4e", 0, 0, 0.2521]], "relaxed_in": "r²SCAN", "starting_structure": "a calculated one from the Alexandria database"}, "values": {"unscreened_plasma_energy_of_free_electrons_eV": 3.66, "least_unscreened_plasma_energy_over_polarisations_eV": 3.53, "polarisation_of_plasmon_and_onset": "none, as they are those of the mean ε", "lowest_plasmon_eV": 22.85, "interband_onset_eV": null, "reflectance_percent": {"450 nm": 51, "550 nm": 55, "633 nm": 58, "650 nm": 58}, "permittivity_at_633_nm": {"ε1": -2.7, "ε2": 24}, "interband_ε2": {"0.5 eV": 6.2, "0.75 eV": 25, "1 eV": 40, "1.25 eV": 49, "1.5 eV": 30, "2 eV": 23, "3 eV": 13, "5 eV": 8.4}, "plasmonic_quality_−ε1/ε2_at_633_nm": 0.11, "colour_CIELAB": {"L*": 80, "a*": 1, "b*": 5, "C*": 5}, "sunlight_absorbed_by_an_opaque_piece_percent": 42, "daylight_through_a_10_nm_film_percent": 23, "width_of_hyperbolic_range_eV": 0.0, "absorption_of_a_small_sphere_in_water_um2_per_um3": {"400 to 700 nm": 16, "700 to 1350 nm": 3.8}, "mean_interband_ε2_from_800_to_2500_nm": 33}, "ground_state": {"method": "r²SCAN", "program": "dft", "energy_above_hull_meV_per_atom": 53, "magnetic_order": "none"}, "notes_on_the_results": {"notes": ["The free electrons' plasma energy is 3.66 eV (3.5 across c and 3.9 along c). The mean ε₁ first rises through zero at 0.52 eV, but with an ε₂ of 16 that is too damped to count as a plasmon. The lowest zero that is sharp, or has little loss, is the plasmon at 22.85 eV.", "Up to 8 eV, the mean ε₂ of the transitions between bands has a local peak of 53 at 1.2 eV. It is already over 1 at 0.3 eV, the lowest energy that is looked at, so no onset is given. A clear window, in which it stays under 1 just above the plasmon, is looked for only where the plasmon lies under 5 eV.", "At 633 nm, by axis, ε is −4.5 + 26i across c and 0.83 + 18i along c. Depending on the polarisation, it reflects 61% across c and 52% along c, a contrast of 10 points by the unrounded values.", "The absorption of a small sphere of it in water has no strong, clear peak between 0.5 and 5 eV, but rises to 57 μm² per μm³ by 5 eV. The sphere's plasmon needs ε₁ near −3.5 and a small ε₂.", "From 1.90 eV to 2.63 eV, ε₁ is negative for one polarisation and positive for another, and that is the widest of several such stretches. But to count as hyperbolic it has to be larger in size than ε₂ in both, and no such range is 0.05 eV wide. Within that stretch it comes nearest at 2.36 eV, where ε is −4.6 + 17i across c and 3.1 + 17i along c."]}, "run_times": {"this_property": ["r²SCAN single point with independent-particle optics (8 atoms, 400 k-points, 200-point k-mesh for the optics, 149 bands, k·p interpolation between the k-points): 83 s on 4 vCPUs (AMD EPYC)."]}}